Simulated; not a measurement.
{"formula": "Pd5Ga2Sn", "space_group": "I4/mcm", "property": "orbital make-up of the electronic states", "method": {"name": "r²SCAN, with Löwdin's projections of the states", "program": "our DFT code", "known_error": "In our tests on 61 crystals, our DFT code and VASP agreed within 0.05 eV on a centre and 1 point on a share nine times in ten, but another choice of orbitals often changes a share by 10 to 60% of itself, and typically moves a centre by 0.1 eV, or by 0.3 for an early metal's d and 0.7 for a metal's p."}, "notes": ["Our DFT code projects the states on free atoms' orbitals, made orthogonal by Löwdin's method, and our own script averages over energy, so counts and shares are approximate.", "A shell's centre is the mean energy of the middle 80% of its filled states, over all its element's atoms, and its marks are the means around their 10% and 90% points. Its count includes its share of the bonds, so a formally empty shell has one too.", "Energies are from the Fermi level, and states are counted down to −12 eV, or −17 for Ga 4s, Ga 4p, Sn 5s and Sn 5p. A shell may have gaps between its marks, so its centre is a mean and needn't be a level. Weight in a distant band can pull a mark far out, and the centre too.", "Densities of states are of both spins, and are converged to about 5%, except beside narrow peaks and in dips. Those at the Fermi level are averaged over about 0.1 eV, so beside a steep edge they take in its tail.", "The rest of the states lies in shells that aren't named, such as most elements' outer s, or in no orbital, as between the atoms. Most metals' empty p shells aren't projected on, so their neighbours' counts and shares take in part of that weight.", "These states are calculated without spin–orbit coupling, which would split Sn 5p."], "structure": {"cell": {"a": 6.785, "c": 10.837}, "sites": [["Pd", "4c", 0, 0, 0], ["Pd", "16l", 0.1536, 0.6536, 0.1499], ["Ga", "8h", 0.3556, 0.8556, 0], ["Sn", "4a", 0, 0, 0.25]], "relaxed_in": "r²SCAN", "starting_structure": "a calculated one from the Alexandria database"}, "values": {"filled_shells": {"Pd 4d": {"electrons_per_atom": 9.3, "centre_eV": -3.14, "lower_mark_eV": -5.0, "upper_mark_eV": -1.5}, "Ga 4s": {"electrons_per_atom": 1.1, "centre_eV": -7.27, "lower_mark_eV": -9.3, "upper_mark_eV": -2.3}, "Ga 4p": {"electrons_per_atom": 2.1, "centre_eV": -3.88, "lower_mark_eV": -7.5, "upper_mark_eV": -0.5}, "Sn 5s": {"electrons_per_atom": 1.3, "centre_eV": -8.19, "lower_mark_eV": -9.7, "upper_mark_eV": -2.5}, "Sn 5p": {"electrons_per_atom": 2.6, "centre_eV": -3.74, "lower_mark_eV": -6.0, "upper_mark_eV": -0.4}}, "states_at_the_fermi_level_per_eV_per_atom": 0.34, "mean_states_per_eV_per_atom_in_ranges_from_the_fermi_level": {"−1.5 to 0 eV": 0.48, "−0.3 to 0 eV": 0.44, "0 to 0.3 eV": 0.3, "0 to 1.5 eV": 0.24}, "shares_at_the_fermi_level_percent": {"Pd 4d": 43, "Ga 4p": 26, "Sn 5p": 15, "Ga 4s": 4, "Sn 5s": 3, "the rest": 9}, "states_at_the_fermi_level_per_eV_per_atom_of_its_element": {"Pd 4d": 0.23, "Ga 4s": 0.056, "Ga 4p": 0.35, "Sn 5s": 0.074, "Sn 5p": 0.41}}, "ground_state": {"method": "r²SCAN", "program": "our DFT code", "energy_above_hull_meV_per_atom": 44, "magnetic_order": "none"}, "notes_on_the_results": {"notes": ["Within 1.5 eV of the Fermi level the density of states, per eV and atom and averaged over about 0.1 eV, is highest (1.21) at the lower end of that range. Within 1.5 eV of the Fermi level it is lowest (0.14) at +1.25 eV."]}, "run_times": {"this_property": ["Our DFT code, r²SCAN single point with density of states (16 atoms, 7×7×7 k-mesh, 12×12×12 k-mesh for the density of states): 48 s on 16 vCPUs (Intel Xeon)."]}}